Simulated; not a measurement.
{"formula": "Rh2TaIn", "space_group": "Pmmm", "property": "Bader charges", "method": {"name": "r²SCAN, with Bader's analysis of the density", "program": "our DFT code", "known_error": "In our tests on over 100 crystals, our DFT code's and VASP's mean charges of an element differed by 0.01 e in the median, and by about 0.3 e at most, in perchlorates, where our DFT code's match a calculation with all the electrons."}, "notes": ["A Bader charge is not an oxidation state: in a salt it's usually smaller, and in an alloy it also counts how the atoms share the space.", "Our own script averages the atoms' charges, and gives any maximum of the density on a bond between two like atoms of a non-metal or metalloid to those atoms.", "Electrons between the atoms, as in an electride, count as an atom's unless the density has a maximum there.", "The values leave out spin–orbit coupling."], "structure": {"cell": {"a": 2.948, "b": 3.617, "c": 6.068}, "sites": [["Rh", "2q", 0, 0, 0.2359], ["Ta", "1f", 0.5, 0.5, 0], ["In", "1h", 0.5, 0.5, 0.5]], "relaxed_in": "r²SCAN", "starting_structure": "a calculated one from the Alexandria database"}, "values": {"mean_charges_e": {"Rh": -0.92, "Ta": 1.36, "In": 0.48}, "mean_basin_volumes_Å3": {"Rh": 17.9, "Ta": 13.3, "In": 15.7}}, "ground_state": {"method": "r²SCAN", "program": "our DFT code", "energy_above_hull_meV_per_atom": 15, "magnetic_order": "none"}, "run_times": {"this_property": ["Our DFT code, r²SCAN single point with Bader charges (4 atoms, 3,264 k-points): 39 s on 4 vCPUs (Intel Xeon)."]}}